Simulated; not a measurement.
{"formula": "BaSrZnGe", "space_group": "F-43m", "property": "Bader charges", "method": {"name": "r²SCAN, with Bader's analysis of the density", "program": "our DFT code", "known_error": "In our tests on over 100 crystals, our DFT code's and VASP's mean charges of an element differed by 0.01 e in the median, and by about 0.3 e at most, in perchlorates, where our DFT code's match a calculation with all the electrons."}, "notes": ["A Bader charge is not an oxidation state: in a salt it's usually smaller, and in an alloy it also counts how the atoms share the space.", "Our own script averages the atoms' charges, and gives any maximum of the density on a bond between two like atoms of a non-metal or metalloid to those atoms.", "Electrons between the atoms, as in an electride, count as an atom's unless the density has a maximum there."], "caution": "The crystal's structure or ground state is in some doubt; see the notes after the results.", "values": {"mean_charges_e": {"Ba": 1.12, "Sr": 1.32, "Zn": -0.67, "Ge": -1.77}, "mean_basin_volumes_Å3": {"Ba": 28.5, "Sr": 21.7, "Zn": 31.3, "Ge": 42.0}}, "structure": {"cell": {"a": 7.905}, "sites": [["Ba", "4a", 0, 0, 0], ["Sr", "4b", 0.5, 0.5, 0.5], ["Zn", "4c", 0.25, 0.25, 0.25], ["Ge", "4d", 0.75, 0.75, 0.75]], "relaxed_in": "r²SCAN", "starting_structure": "a calculated one from the Alexandria database"}, "ground_state": {"method": "r²SCAN", "program": "our DFT code", "energy_above_hull_meV_per_atom": 128, "magnetic_order": "none"}, "notes_on_the_results": {"notes": ["The remaining notes are on the crystal's structure and ground state.", "The ground state's bands, in r²SCAN, touch or overlap only slightly, and that functional can close a real gap."]}, "run_times": {"this_property": ["Our DFT code, r²SCAN single point with Bader charges (4 atoms, 12×12×12 k-mesh): 11 s on 4 vCPUs (AMD EPYC)."]}}